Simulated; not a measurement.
{"material": "amorphous SiO₂/largely crystalline HfO₂ with an oxide layer of 75% Dy and 25% B", "family": "dipole layers between amorphous silica and largely crystalline hafnia", "design": {"dopant": "Dy", "codopant": "B", "share": 25}, "added_cations_1e14_per_cm2": {"B": 1.81, "Dy": 5.44}, "method": "Learned potentials made this structure. NEP89 quenched the two films, and PET-MAD relaxed them, and then, with every mass set to 25 u, melted the middle of the stack at 5000 K, held it at 3200 K for 4.5 ps, cooled it to 1400 K in 9 ps and then to 100 K, and relaxed it. r²SCAN in our DFT code at 500 eV (PAW, Γ point, dipole correction) then relaxed it for up to 12 steps, towards 0.12 eV/Å. Atoms tagged 0 stayed where the potentials put them, and those tagged 2 moved as one body. The undoped stacks' and crystalline oxides' values were calculated beforehand in our DFT code, with the same PAW files. A threshold shift is the vacuum step of a blank, which is the same stack with a layer of HfO₂, less this stack's. The learned potential is poor for open 4f shells, so it melted Y in place of Dy, and only the DFT relaxation tells the two apart. There Dy is trivalent, with its 4f electrons held in the core, so their levels are left out of the gap.", "check_against_measurements": "This method missed its check: for six elements, differences between mean shifts were 0.32 V off, where 0.25 was allowed and predicting no change gives 0.44. That supports a large change's direction, and not its size. The other quantities are unchecked. No measured shift was compared for B. Measured with Dy alone, in other stacks: about −0.25 V from a 1 nm cap, of which an unknown share reached the interface (Van Elshocht et al., Journal of Vacuum Science and Technology B 27, 209, 2009).", "limits": "There is no silicon channel, gate metal or fixed charge, and the layer was put at the interface by hand. The potentials have no explicit long-range electrostatics. PET-MAD's energies favour large dipoles more than r²SCAN's do, so it probably exaggerates differences between layers. The slab's free faces can set its gap. The melt's height is fixed by an assumed volume for each oxide, which the added thickness mostly repeats.", "note": "This is one small glass. Its step scatters from glass to glass by 0.6 to 1.2 V, depending on the layer, so only the mean of many is a prediction. A state's shares are as our DFT code divides it among the atoms, and another division would give other shares.", "caution": "Some of these results are doubtful; see the notes after them.", "zero_of_the_shifts": "The blank only adds HfO₂ to HfO₂, which should shift nothing, yet its vacuum step lies 0.26 ± 0.05 V from that of the stack with no layer, for an unknown cause. So the zero of these shifts is unsure by about that much, and those from the blank were mostly more negative than the measured ones. This layer's mean shift is negative from the blank and positive from the stack with no layer, so the calculation doesn't show which way it moves a threshold.", "threshold_shift_of_all_cells_V": {"mean": -0.259, "standard_error": 0.069, "cells": 128, "mean_from_the_stack_with_no_layer": 0.006}, "r2SCAN": {"vacuum_step_hafnia_less_silica_eV": -1.403, "slab_gap_eV": 4.011, "highest_filled_state_shares": {"Si": 0.04, "O": 0.95, "Hf": 0.0, "Dy": 0.01, "B": 0.01}, "lowest_empty_state_shares": {"Si": 0.0, "O": 0.4, "Hf": 0.6, "Dy": 0.0, "B": 0.0}, "threshold_shift_V": -0.51, "largest_force_left_eV_per_angstrom": 0.095, "dopants": {"B": {"effective_coordination_number": 2.99, "oxygen_bond_angstrom": 1.386, "share_of_its_oxygens_on_Si": 0.0, "share_of_its_oxygens_on_Hf": 0.4}, "Dy": {"effective_coordination_number": 5.37, "oxygen_bond_angstrom": 2.288, "share_of_its_oxygens_on_Si": 0.33, "share_of_its_oxygens_on_Hf": 0.54}}, "Si_O_Si_bridges": 45, "oxygens_on_one_Si": 6, "O_O_bonds": 0}, "structure_from_the_learned_potentials": {"cell_angstrom": [10.5, 10.5, 29.0], "elements": "Si Si O O O O Si Si O Si Si Si O O Si O O O O O Si Si Si O Si Si O O Si Si O Si O O O O O Si Si O O O O O O O O O O O Si O Si O O O Si O O O Si O O O O O O O O Si Si O O O O O O O O Hf Hf O Hf Hf O O Hf O O Hf Hf O O O Hf O O O O O O O Hf O O Hf Hf Hf Hf O O Hf Hf O O O Hf Hf O O O O O O Hf O O Hf Hf O O O O Hf O O Hf O O O Hf O Hf O Dy O Dy Dy O O Dy O Dy O O O B O O O B O Dy O", "tags": "01010001011101111101010101100000111011110001101110110101101000011001101012222211222222211221121212121111111222211221222111212212121221111122111111111111111111111111", "positions_angstrom": [[0.085, 1.847, 6.272], [1.028, 8.106, 9.32], [5.733, 1.923, 8.934], [1.396, 2.473, 11.319], [9.48, 2.924, 5.641], [9.494, 8.159, 6.212], [8.336, 3.964, 6.268], [0.84, 8.957, 12.338], [6.788, 7.422, 5.982], [3.012, 2.524, 11.256], [6.748, 2.436, 10.092], [3.542, 10.269, 12.712], [6.843, 3.628, 5.693], [3.439, 6.515, 11.999], [4.589, 7.481, 11.375], [1.96, 9.991, 12.944], [5.913, 6.512, 11.561], [8.333, 7.821, 13.284], [8.656, 5.58, 6.163], [7.346, 10.143, 12.6], [0.212, 9.227, 6.563], [0.433, 3.809, 11.209], [4.4, 2.756, 8.539], [10.027, 4.044, 12.521], [8.275, 7.118, 6.644], [8.717, 7.222, 9.758], [1.355, 8.729, 10.781], [4.267, 8.167, 5.2], [3.259, 9.254, 5.951], [3.869, 7.798, 8.319], [1.657, 8.867, 5.839], [5.261, 3.991, 5.954], [8.666, 3.78, 14.868], [8.245, 5.898, 10.532], [0.708, 7.768, 13.396], [4.216, 2.88, 5.329], [4.379, 8.95, 12.155], [7.122, 1.229, 12.78], [6.97, 5.285, 11.302], [3.54, 3.096, 9.844], [1.594, 2.156, 5.723], [10.28, 0.24, 6.076], [2.362, 7.375, 8.747], [4.605, 7.855, 9.777], [9.903, 9.727, 12.266], [8.092, 7.309, 8.264], [8.243, 1.915, 9.651], [3.625, 1.098, 11.714], [6.501, 4.047, 10.316], [3.715, 9.208, 7.521], [8.663, 3.628, 13.277], [8.263, 8.504, 10.643], [5.203, 6.975, 5.88], [7.431, 4.564, 12.687], [8.313, 3.641, 7.848], [3.979, 0.35, 14.173], [8.437, 8.988, 12.213], [0.012, 2.103, 7.873], [10.316, 7.063, 9.545], [4.516, 6.73, 7.319], [3.172, 1.799, 6.0], [5.078, 5.465, 5.254], [3.427, 1.845, 7.611], [1.494, 5.04, 11.318], [10.116, 3.683, 9.828], [3.462, 0.288, 5.443], [4.916, 3.97, 7.566], [6.288, 1.566, 14.125], [6.308, 1.744, 11.475], [9.313, 2.744, 8.742], [2.636, 5.192, 12.474], [0.502, 9.185, 8.181], [2.391, 2.463, 15.618], [4.354, 4.265, 21.987], [1.878, 2.509, 23.744], [4.686, 6.014, 23.798], [9.936, 2.507, 23.799], [1.878, 6.012, 23.745], [5.756, 9.453, 19.99], [9.414, 5.884, 17.96], [3.244, 9.511, 22.272], [7.126, 9.513, 23.743], [5.832, 7.76, 23.373], [0.58, 4.257, 23.374], [4.354, 0.762, 21.988], [1.826, 7.762, 21.786], [0.579, 7.758, 23.373], [8.205, 4.108, 17.999], [5.747, 2.484, 19.675], [0.582, 0.758, 23.374], [8.494, 9.51, 22.271], [0.458, 6.148, 19.353], [8.234, 5.923, 20.008], [9.606, 0.759, 21.986], [4.402, 2.508, 18.181], [7.077, 7.758, 21.786], [0.375, 1.006, 17.958], [1.878, 9.51, 23.744], [0.038, 6.171, 16.358], [7.128, 6.013, 23.746], [8.297, 0.843, 18.061], [5.211, 2.383, 16.337], [6.842, 4.32, 19.67], [5.553, 4.435, 18.002], [5.596, 0.485, 18.016], [1.614, 7.744, 19.745], [1.622, 4.219, 19.642], [3.243, 6.014, 22.272], [5.829, 0.76, 23.374], [4.686, 9.511, 23.798], [7.124, 2.51, 23.743], [4.273, 9.404, 18.49], [9.553, 9.694, 18.022], [9.937, 6.008, 23.796], [1.826, 4.261, 21.788], [2.937, 7.734, 18.311], [8.493, 2.508, 22.272], [8.494, 6.009, 22.271], [4.684, 2.514, 23.8], [0.512, 9.407, 19.397], [2.96, 2.53, 20.107], [5.709, 6.02, 19.965], [9.604, 4.256, 21.988], [8.239, 2.524, 20.132], [3.244, 2.513, 22.271], [7.076, 0.76, 21.787], [0.428, 2.516, 20.036], [5.829, 4.262, 23.375], [9.554, 2.494, 18.561], [7.074, 4.262, 21.788], [5.148, 4.795, 14.874], [1.826, 0.763, 21.787], [9.605, 7.76, 21.984], [7.002, 7.767, 19.646], [8.263, 9.574, 20.075], [2.939, 5.926, 20.135], [6.884, 0.661, 19.642], [2.974, 4.196, 18.125], [4.355, 7.763, 21.985], [9.936, 9.508, 23.798], [1.662, 0.835, 19.66], [2.999, 0.877, 18.146], [4.259, 6.062, 18.463], [2.953, 9.593, 20.141], [2.054, 0.334, 16.112], [7.656, 6.334, 16.293], [6.909, 4.12, 16.052], [4.192, 2.738, 14.379], [5.554, 7.097, 15.408], [8.713, 7.816, 18.259], [5.724, 10.459, 15.712], [3.531, 3.707, 12.312], [9.692, 7.72, 14.94], [3.704, 5.95, 16.368], [7.229, 8.716, 15.904], [3.86, 9.654, 16.5], [4.767, 5.962, 15.5], [5.527, 7.735, 18.168], [2.255, 5.06, 14.015], [0.285, 4.039, 17.966], [6.823, 7.407, 15.902], [8.498, 2.068, 12.833], [1.765, 4.67, 16.085], [10.483, 9.42, 16.282]]}, "structure_after_r2SCAN": {"cell_angstrom": [10.5, 10.5, 29.0], "elements": "Si Si O O O O Si Si O Si Si Si O O Si O O O O O Si Si Si O Si Si O O Si Si O Si O O O O O Si Si O O O O O O O O O O O Si O Si O O O Si O O O Si O O O O O O O O Si Si O O O O O O O O Hf Hf O Hf Hf O O Hf O O Hf Hf O O O Hf O O O O O O O Hf O O Hf Hf Hf Hf O O Hf Hf O O O Hf Hf O O O O O O Hf O O Hf Hf O O O O Hf O O Hf O O O Hf O Hf O Dy O Dy Dy O O Dy O Dy O O O B O O O B O Dy O", "tags": "01010001011101111101010101100000111011110001101110110101101000011001101012222211222222211221121212121111111222211221222111212212121221111122111111111111111111111111", "positions_angstrom": [[0.085, 1.847, 6.272], [1.06, 8.141, 9.312], [5.733, 1.923, 8.934], [1.378, 2.375, 11.196], [9.48, 2.924, 5.641], [9.494, 8.159, 6.212], [8.336, 3.964, 6.268], [0.995, 8.898, 12.292], [6.788, 7.422, 5.982], [2.987, 2.411, 11.138], [6.784, 2.365, 10.087], [3.698, 10.157, 12.515], [6.843, 3.628, 5.693], [3.566, 6.387, 11.815], [4.725, 7.365, 11.274], [2.158, 9.856, 13.015], [6.043, 6.438, 11.543], [8.465, 7.645, 13.08], [8.656, 5.58, 6.163], [7.539, 10.102, 12.718], [0.212, 9.227, 6.563], [0.525, 3.781, 11.091], [4.4, 2.756, 8.539], [10.25, 4.092, 12.462], [8.275, 7.118, 6.644], [8.757, 7.24, 9.739], [1.477, 8.834, 10.722], [4.267, 8.167, 5.2], [3.259, 9.254, 5.951], [3.869, 7.798, 8.319], [1.657, 8.867, 5.839], [5.261, 3.991, 5.954], [8.988, 3.537, 14.749], [8.322, 5.888, 10.481], [0.883, 7.583, 13.164], [4.216, 2.88, 5.329], [4.502, 8.829, 12.019], [7.364, 1.212, 12.709], [7.119, 5.231, 11.312], [3.511, 3.114, 9.795], [1.594, 2.156, 5.723], [10.28, 0.24, 6.076], [2.362, 7.375, 8.747], [4.714, 7.782, 9.702], [10.052, 9.662, 12.316], [8.092, 7.309, 8.264], [8.263, 1.852, 9.606], [3.586, 0.942, 11.469], [6.594, 3.964, 10.395], [3.715, 9.208, 7.521], [8.913, 3.557, 13.162], [8.34, 8.565, 10.591], [5.203, 6.975, 5.88], [7.666, 4.533, 12.685], [8.313, 3.641, 7.848], [4.388, 0.278, 13.829], [8.576, 8.934, 12.177], [0.012, 2.103, 7.873], [10.363, 7.102, 9.588], [4.516, 6.73, 7.319], [3.172, 1.799, 6.0], [5.078, 5.465, 5.254], [3.427, 1.845, 7.611], [1.645, 4.949, 11.082], [10.085, 3.706, 9.803], [3.462, 0.288, 5.443], [4.916, 3.97, 7.566], [6.677, 1.67, 14.101], [6.393, 1.59, 11.459], [9.313, 2.744, 8.742], [2.736, 5.092, 12.284], [0.502, 9.185, 8.181], [2.508, 2.224, 15.231], [4.59, 3.975, 21.58], [2.113, 2.22, 23.338], [4.922, 5.725, 23.392], [10.172, 2.218, 23.392], [2.113, 5.722, 23.338], [5.981, 9.162, 19.588], [9.574, 5.575, 17.585], [3.479, 9.222, 21.865], [7.362, 9.223, 23.336], [6.067, 7.471, 22.966], [0.815, 3.967, 22.967], [4.589, 0.473, 21.581], [2.062, 7.472, 21.379], [0.814, 7.468, 22.966], [8.376, 3.785, 17.625], [5.97, 2.184, 19.33], [0.818, 0.468, 22.968], [8.73, 9.221, 21.865], [0.685, 5.858, 18.971], [8.473, 5.618, 19.608], [9.842, 0.469, 21.58], [4.552, 2.245, 17.903], [7.312, 7.468, 21.379], [0.588, 0.714, 17.563], [2.113, 9.22, 23.338], [0.252, 5.922, 16.05], [7.364, 5.724, 23.339], [8.497, 0.561, 17.651], [5.285, 2.131, 16.064], [7.06, 4.021, 19.286], [5.738, 4.135, 17.668], [5.823, 0.193, 17.633], [1.838, 7.455, 19.342], [1.8, 3.956, 19.263], [3.478, 5.724, 21.865], [6.064, 0.471, 22.967], [4.921, 9.221, 23.392], [7.36, 2.22, 23.337], [4.484, 9.119, 18.066], [9.752, 9.416, 17.659], [10.172, 5.719, 23.39], [2.062, 3.971, 21.382], [3.141, 7.458, 17.895], [8.729, 2.218, 21.866], [8.729, 5.719, 21.864], [4.919, 2.224, 23.393], [0.74, 9.122, 19.008], [3.185, 2.238, 19.712], [5.954, 5.752, 19.58], [9.84, 3.967, 21.581], [8.472, 2.224, 19.738], [3.479, 2.223, 21.865], [7.312, 0.47, 21.38], [0.652, 2.222, 19.634], [6.064, 3.972, 22.968], [9.764, 2.201, 18.161], [7.309, 3.973, 21.382], [5.359, 4.541, 14.514], [2.062, 0.473, 21.38], [9.84, 7.47, 21.578], [7.214, 7.484, 19.244], [8.498, 9.303, 19.67], [3.169, 5.657, 19.742], [7.104, 0.376, 19.244], [3.149, 3.919, 17.764], [4.59, 7.473, 21.578], [10.172, 9.219, 23.392], [1.868, 0.53, 19.262], [3.199, 0.58, 17.759], [4.486, 5.79, 18.086], [3.186, 9.301, 19.737], [2.204, 0.082, 15.724], [7.838, 6.028, 15.977], [7.056, 3.723, 15.705], [4.364, 2.529, 14.118], [5.775, 6.841, 15.05], [8.945, 7.531, 17.889], [5.997, 10.238, 15.394], [3.55, 3.552, 12.205], [9.872, 7.453, 14.705], [3.942, 5.668, 16.03], [7.452, 8.437, 15.627], [4.09, 9.422, 16.078], [4.993, 5.706, 15.145], [5.737, 7.449, 17.776], [2.323, 5.03, 13.802], [0.459, 3.769, 17.6], [7.033, 7.125, 15.582], [8.725, 2.057, 12.536], [1.928, 4.419, 15.79], [10.694, 9.143, 15.932]]}, "notes_on_the_results": {"known_limit": "Where our DFT code holds a lanthanide's 4f shell in the core, it uses pslibrary's PAW files with an added f projector. That projector was set by agreement with VASP, so a repeat in VASP isn't wholly independent. "}, "run_times": ["melt and quench of 2 cells with the learned potential PET-MAD, 64 runs (164 atoms): 3,274 to 5,510 s each on 4 vCPUs (AMD EPYC).", "r²SCAN relaxation in our DFT code, 128 runs (164 atoms): 138 to 979 s each on 16 vCPUs (AMD EPYC, Intel Xeon).", "HSE06 single point in our DFT code, 4 runs (164 atoms): 504 to 807 s each on 16 vCPUs (AMD EPYC)."]}